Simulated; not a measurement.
{"formula": "Sr2Pt4Ga3Al", "space_group": "P-4m2", "property": "surface energy and work function", "of": {"face": "(1 0 1)", "terminations": ["half a plane of Sr, with PtAl at 0.98 Å beneath it as cut", "half a plane of Sr, with PtGa at 0.98 Å beneath it as cut"]}, "method": {"name": "r²SCAN on a slab", "program": "dft", "known_error": "In our r²SCAN tests, work functions were 0.2 eV too low on average and up to 0.7 (37 faces of 16 crystals), and five elements' mean surface energies within 21% of measurement; compounds' are untested."}, "notes": ["The surface stress is rough: in our test on one face of a metal, it went from 0.8 to 1.9 N/m with the mesh and the thickness.", "The cut leaves half of one plane on each side, and a face that ends in a whole plane can have very different values.", "The cut breaks 14.2 Sr–Ga (3.27 to 3.45 Å), 12.2 Sr–Pt (3.29 to 3.41 Å), 6.1 Pt–Ga (2.55 Å), 6.1 Sr–Al (3.45 Å), 4.1 Ga–Al (3.02 Å), 4.1 Pt–Pt (3.02 Å) and 2.0 Pt–Al (2.55 Å) bonds per nm², for the two new faces together.", "The slab's two sides differ, so its energy and stress are their means, and any pair of numbers is in the order of the terminations.", "The slab is bare and stoichiometric. A learned potential (PET-OMat) chose its cut and starting positions, from which r²SCAN relaxed it, with its middle held. A reconstruction may have been missed, and no other thickness was tried.", "The values leave out spin–orbit coupling."], "structure": {"cell": {"a": 4.266, "c": 10.749}, "sites": [["Sr", "2g", 0, 0.5, 0.2477], ["Pt", "1a", 0, 0, 0], ["Pt", "1b", 0.5, 0.5, 0], ["Pt", "2g", 0, 0.5, 0.6303], ["Ga", "1c", 0.5, 0.5, 0.5], ["Ga", "2g", 0, 0.5, 0.8707], ["Al", "1d", 0, 0, 0.5]], "relaxed_in": "r²SCAN", "starting_structure": "a calculated one from the Alexandria database", "slab": {"atoms": 30, "thickness_A": 11.9, "surface_cell": {"a": 4.27, "b": 11.56, "gamma": 90.0}}}, "values": {"mean_surface_energy_J_per_m2": 1.09, "work_function_eV": [2.94, 2.94], "mean_tensile_surface_stress_averaged_over_directions_N_per_m": 1.4, "outer_atoms_move_out_from_slab_middle_A": [{"Sr": -0.12}, {"Sr": -0.14}]}, "ground_state": {"method": "r²SCAN", "program": "dft", "energy_above_hull_meV_per_atom": 4, "magnetic_order": "none"}, "notes_on_the_results": {"notes": ["Another cut of this face gives 1.1 J/m², as the mean of its two sides."]}, "run_times": {"this_property": ["The learned potential PET-OMat, first guess at the structure, which DFT may not use (10 atoms): 13 s on 4 vCPUs (AMD EPYC).", "The learned potential PET-OMat, screening and relaxations of candidate slabs, 4 runs (at most 112 atoms): from 29 s (1 face) to 4.6 min (13 faces) on 16 vCPUs, summing to 6.5 min.", "r²SCAN relaxation in a fixed cell, 5 runs (cell with vacuum): from 38 s (20 atoms, 81 k-points, 4 steps) to 3.0 min (30 atoms, 36 k-points, 5 steps) on 16 vCPUs, summing to 8.0 min.", "r²SCAN single point, 9 runs: from 18 s (10 atoms, 1,183 k-points) to 2.7 min (30 atoms, 78 k-points, cell with vacuum) on 16 vCPUs, summing to 9.9 min.", "Together these used 6.5 vCPU-hours.", "These runs were for 5 cuts of its faces together."]}}